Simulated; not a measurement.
{"conductor": "Ag (fcc)", "space_group": "Fm-3m (225)", "shape": "a free-standing wire along [110]", "atoms_in_the_bare_cut's_repeat": "Ag69", "nominal_diameter_nm_at_r²SCAN's_lattice": 2.29, "series": ["The wires of Ag (fcc) along [110]"], "about": "The ballistic conductance counts the channels that are open along the current, with the atoms at rest. It's the most that this perfect periodic structure could pass, with ideal contacts, and isn't a resistivity: a real line conducts far less once it's longer than a mean free path, and roughness can scatter its surface's states most.", "method": "Plane-wave PAW DFT in VASP, in r²SCAN, PBEsol and RPBE, at 450 eV, with the datasets Ag, about 11 Å of vacuum and no dipole correction. The structure is r²SCAN's, and in PBEsol and RPBE it's scaled evenly to that method's own bulk volume, without being relaxed again. The self-consistent run, which gives the work function, has a Gaussian smearing of 0.06 eV, and k-points that span 60 Å or more. In its fixed potential we took the bands and their slopes at 66 k-points in r²SCAN, on a mesh that is 3 times as fine near the Fermi level. Our own script then continued each level linearly across its cell of that mesh, found the chemical potential at 300 K, and averaged the number of open channels over the electrons' energies. The bulk's values are calculated likewise, along the same direction. The nominal diameter and cross-section are those of a cylinder that holds the conductor's atoms at the bulk's mean volume for an atom. The excess energy is at 0 K, over as much of the bulk crystal as its atoms make. 1 fΩ m² is 10⁻¹⁵ Ω m², and one quantum is 77.5 µS.", "structure_found_by": "Of the round cuts of about this diameter through the crystal, we took the one that breaks the fewest bonds for its girth, by a count of bonds and not by DFT. It keeps r²SCAN's bulk lattice along its axis, in the shortest repeat. PBEsol relaxed all its atoms, both as cut and from a shaken start with no symmetry. The shaken one ended no lower, to within 17 meV, so r²SCAN then relaxed the other. Longer repeats and other packings weren't searched, so it needn't be the lowest form, and a real wire might reconstruct or break up. r²SCAN's relaxation has 0.1 eV of smearing, and k-points that span 40 Å or more. With those it also tried a start with parallel moments and one with mixed signs. No moment of 0.1 μB stayed that lowers the cell by 3 meV, so the final runs start with no spin.", "tests": "Our sums gave free electrons' exact conductance within 1% in one, two and three dimensions, but they can miscount at a node or a small gap, usually upwards, unless the mesh there is very fine. Several metals' bulk conductances are within about 1% of those that a second code, our DFT code, gave by another method, and CoSi's and CuAl2's within 3%. A finer mesh moved most tested bulks' by at most about 1%. In six wires, of Cu, Ru, Mo, NiAl, CoSi and NbAs, a cutoff of 600 eV, 5 Å more vacuum or denser k-points in the self-consistent run moved r²SCAN's conductance by at most 1.3%, its excess energy by 0.2% and its work function by 0.09 eV (2%). Two other settings matter more. ", "lab_check": "The conductance hasn't been checked against measurements. The work functions missed our check, on 24 clean faces of ten elements, in films of 1.5 nm or more, against Derry, Kern and Worth's recommended values (as arXiv:1902.07811 quotes them). On average r²SCAN's were 0.28 eV (5.9%) off, PBEsol's 0.20 eV (4.2%) and RPBE's 0.41 eV (8.7%), mostly too low, where our mark was 5%. Their changes between faces were 38 to 43% off, against a mark of 35%, though about 89% had the right sign.", "results": {"r²SCAN": {"ballistic_conductance_along": {"[110]": {"in_quanta_of_2e2_over_h": 45.0, "per_area_of_the_cross_section_per_fOhm_m2": 0.847, "the_bulk's_per_fOhm_m2": 0.907, "over_the_bulk's": 0.934, "quanta_with_the_chemical_potential_shifted_by_eV": {"-0.2": 45.5, "-0.1": 45.8, "+0.1": 46.7, "+0.2": 47.6}, "conductivity_over_the_bulk's_if_all_states_had_one_lifetime": 0.834}}, "density_of_states_at_the_chemical_potential_per_eV_and_atom_of_the_conductor": 0.3, "the_bulk's_density_of_states": 0.258, "work_function_eV": 4.24, "excess_energy_eV_per_atom": 0.19, "excess_energy_per_nominal_surface_J_m2": 1.01}, "PBEsol": {"lengths_scaled_by": 0.9872, "ballistic_conductance_along": {"[110]": {"in_quanta_of_2e2_over_h": 46.4, "per_area_of_the_cross_section_per_fOhm_m2": 0.896, "the_bulk's_per_fOhm_m2": 0.925, "over_the_bulk's": 0.969, "quanta_with_the_chemical_potential_shifted_by_eV": {"-0.2": 44.9, "-0.1": 45.8, "+0.1": 47.6, "+0.2": 47.1}, "conductivity_over_the_bulk's_if_all_states_had_one_lifetime": 0.876}}, "density_of_states_at_the_chemical_potential_per_eV_and_atom_of_the_conductor": 0.302, "the_bulk's_density_of_states": 0.262, "work_function_eV": 4.41, "excess_energy_eV_per_atom": 0.204, "excess_energy_per_nominal_surface_J_m2": 1.11}, "RPBE": {"lengths_scaled_by": 1.0253, "ballistic_conductance_along": {"[110]": {"in_quanta_of_2e2_over_h": 47.8, "per_area_of_the_cross_section_per_fOhm_m2": 0.856, "the_bulk's_per_fOhm_m2": 0.867, "over_the_bulk's": 0.988, "quanta_with_the_chemical_potential_shifted_by_eV": {"-0.2": 43.6, "-0.1": 45.7, "+0.1": 48.1, "+0.2": 48.3}, "conductivity_over_the_bulk's_if_all_states_had_one_lifetime": 0.909}}, "density_of_states_at_the_chemical_potential_per_eV_and_atom_of_the_conductor": 0.338, "the_bulk's_density_of_states": 0.284, "work_function_eV": 4.06, "excess_energy_eV_per_atom": 0.121, "excess_energy_per_nominal_surface_J_m2": 0.61}}, "agreement_on_the_conductance_per_area": {"[110]": {"range_across_methods_as_percent_of_their_mean": 6, "it_is": "within 3% of the bulk's in at least one method"}}, "inside_the_wire": {"about": "In r²SCAN. The shares of the conductance along [110] weigh each state by its projections on the atoms' spheres, which favour d orbitals.", "a_bond_joins_atoms_of_the_ideal_cut_within_A": 3.48, "percent_of_the_bulk's_bonds_lost": 11, "mean_change_in_a_bond's_length_percent": -0.4, "widest_distance_across_between_nuclei_A": 22.9, "percent_of_atoms_that_lost_a_bond": 38, "percent_of_the_conductance_on_those": 37}, "structure_in_r²SCAN": {"repeat_A": [[2.9027, 0.0, 0.0]], "currents'_directions": {"[110]": [1.0, 0.0, 0.0]}, "atoms_A": [["Ag", 0.0, 8.55, 14.809], ["Ag", 1.451, 9.372, 17.172], ["Ag", 1.451, 7.728, 12.446], ["Ag", 1.451, 11.052, 14.797], ["Ag", 1.451, 6.048, 14.821], ["Ag", 0.0, 6.869, 17.187], ["Ag", 0.0, 10.231, 12.431], ["Ag", 0.0, 11.87, 17.157], ["Ag", 0.0, 5.23, 12.461], ["Ag", 1.451, 7.701, 19.553], ["Ag", 1.451, 12.739, 12.428], ["Ag", 1.451, 4.361, 17.19], ["Ag", 1.451, 9.399, 10.065], ["Ag", 0.0, 10.202, 19.53], ["Ag", 0.0, 6.898, 10.088], ["Ag", 0.0, 13.551, 14.792], ["Ag", 0.0, 3.549, 14.826], ["Ag", 0.0, 5.193, 19.557], ["Ag", 0.0, 11.907, 10.061], ["Ag", 1.451, 14.375, 17.163], ["Ag", 1.451, 2.725, 12.456], ["Ag", 1.451, 12.713, 19.517], ["Ag", 1.451, 4.387, 10.102], ["Ag", 0.0, 8.546, 21.908], ["Ag", 0.0, 15.241, 12.437], ["Ag", 0.0, 1.859, 17.182], ["Ag", 0.0, 8.554, 7.71], ["Ag", 1.451, 11.043, 21.882], ["Ag", 1.451, 16.049, 14.799], ["Ag", 1.451, 14.42, 10.078], ["Ag", 1.451, 2.68, 19.54], ["Ag", 1.451, 11.052, 7.696], ["Ag", 1.451, 1.051, 14.819], ["Ag", 1.451, 6.057, 7.736], ["Ag", 1.451, 6.048, 21.922], ["Ag", 0.0, 15.236, 19.536], ["Ag", 0.0, 1.864, 10.083], ["Ag", 0.0, 13.553, 21.858], ["Ag", 0.0, 3.547, 7.76], ["Ag", 0.0, 16.862, 17.176], ["Ag", 0.0, 3.55, 21.883], ["Ag", 0.0, 13.55, 7.735], ["Ag", 0.0, 0.238, 12.442], ["Ag", 1.451, 17.743, 12.429], ["Ag", 1.451, -0.643, 17.189], ["Ag", 1.451, 7.727, 5.349], ["Ag", 1.451, 9.373, 24.269], ["Ag", 0.0, 16.933, 10.083], ["Ag", 0.0, 0.167, 19.535], ["Ag", 0.0, 6.892, 24.289], ["Ag", 0.0, 10.208, 5.329], ["Ag", 0.0, 11.84, 24.256], ["Ag", 0.0, 5.26, 5.362], ["Ag", 0.0, 18.551, 14.76], ["Ag", 0.0, -1.451, 14.858], ["Ag", 1.451, 16.054, 21.872], ["Ag", 1.451, 17.712, 19.53], ["Ag", 1.451, -0.612, 10.088], ["Ag", 1.451, 1.046, 7.746], ["Ag", 1.451, 16.104, 7.751], ["Ag", 1.451, 0.996, 21.867], ["Ag", 1.451, 4.416, 24.287], ["Ag", 1.451, 12.684, 5.331], ["Ag", 1.451, 14.304, 24.145], ["Ag", 1.451, 19.266, 17.12], ["Ag", 1.451, -2.166, 12.498], ["Ag", 1.451, 2.796, 5.474], ["Ag", 0.0, 1.953, 24.142], ["Ag", 0.0, 15.147, 5.476]]}, "run_times": ["r²SCAN relaxation of a bulk crystal, in VASP (1 atoms): 16 s on 16 vCPUs (Intel Xeon).", "r²SCAN bands of a bulk crystal, in VASP (1 atoms): 154 s on 16 vCPUs (AMD EPYC).", "PBEsol relaxation of a bulk crystal, in VASP, 2 runs (1 atoms): 5 to 8 s each on 16 vCPUs (Intel Xeon).", "PBEsol bands of a bulk crystal, in VASP (1 atoms): 69 s on 16 vCPUs (AMD EPYC).", "RPBE relaxation of a bulk crystal, in VASP, 2 runs (1 atoms): 6 to 12 s each on 16 vCPUs (Intel Xeon).", "RPBE bands of a bulk crystal, in VASP (1 atoms): 113 s on 16 vCPUs (Intel Xeon).", "PBEsol relaxation of a wire, in VASP, 2 runs (69 atoms): 8,729 to 10,027 s each on 32 vCPUs (AMD EPYC, Intel Xeon).", "r²SCAN relaxation of a wire, in VASP (69 atoms): 13,373 s on 32 vCPUs (AMD EPYC).", "r²SCAN single point of a wire, in VASP, 2 runs (69 atoms): 9,881 to 16,974 s each on 32 vCPUs (AMD EPYC, Intel Xeon).", "r²SCAN bands of a wire, in VASP (69 atoms): 17,017 s on 32 vCPUs (AMD EPYC).", "r²SCAN single point of a bulk crystal, in VASP (1 atoms): 159 s on 16 vCPUs (AMD EPYC).", "PBEsol bands of a wire, in VASP (69 atoms): 16,262 s on 32 vCPUs (AMD EPYC).", "PBEsol single point of a bulk crystal, in VASP (1 atoms): 32 s on 16 vCPUs (AMD EPYC).", "RPBE bands of a wire, in VASP (69 atoms): 14,959 s on 32 vCPUs (AMD EPYC).", "RPBE single point of a bulk crystal, in VASP (1 atoms): 54 s on 16 vCPUs (Intel Xeon)."]}